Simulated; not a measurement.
{"formula": "TaBe2", "space_group": "Fd-3m", "property": "relaxed structure and formation energy", "method": {"name": "r²SCAN", "program": "dft", "known_error": "On alloys and other crystals with few anions or none in our tests, it missed measured formation enthalpies by 0.05 eV per atom and volumes by 1.5% on average. Its competing phases and elements may have used one too. Put on one zero, their energies agreed within 0.13 meV per atom in nine of ten, but about one magnetic run in fifty ended in another state."}, "notes": ["A learned potential took the relaxation's first steps, and DFT finished it. No distortion of lower symmetry was looked for, except any that an order of spins or orbitals brings, so the crystal may be unstable against one.", "The values with spin–orbit coupling rest on a further run, with no atom moved. All the others leave it out.", "The hull is built from a list of measured and predicted phases of these elements, in the same method. Most of those were relaxed by a learned potential and then loosely by DFT, which in a few left the potential's cell as it was.", "In our tests the cohesive energies of 22 transition metals missed by 0.4 eV per atom on average, and a compound carries its elements' errors in proportion.", "The states at the Fermi level are averaged over about 0.1 eV.", "The formation energy is relative to bcc Ta and hcp Be.", "A real form can lie above another if it is made at high pressure or temperature. DFT can also misrank two forms, as r²SCAN puts rutile above anatase, and hcp Co above bcc."], "caution": "Some of these results are doubtful; see the notes after them.", "structure": {"origin_choice": 2, "cell": {"a": 6.509}, "sites": [["Ta", "8a", 0.125, 0.125, 0.125], ["Be", "16d", 0.5, 0.5, 0.5]], "relaxed_in": "r²SCAN", "before_relaxation": {"source": "a calculated one from the Materials Project", "space_group": "Fd-3m", "origin_choice": 2, "cell": {"a": 6.512}, "sites": [["Ta", "8a", 0.125, 0.125, 0.125], ["Be", "16d", 0.5, 0.5, 0.5]]}}, "values": {"formation_energy_eV_per_atom": -0.218, "energy_above_hull_meV_per_atom": 31, "cohesive_energy_eV_per_atom": 5.4, "band_gap_eV": 0.0, "states_at_fermi_level_per_eV_per_atom": 0.41, "unenhanced_sommerfeld_coefficient_mJ_per_K2_per_mol_of_atoms": 0.97, "density_g_per_cm3": 9.59, "volume_Å3_per_atom": 11.49, "magnetic_order": "none", "formation_energy_with_spin_orbit_eV_per_atom": -0.222, "band_gap_with_spin_orbit_eV": 0.0, "states_at_fermi_level_with_spin_orbit_per_eV_per_atom": 0.44, "dimensions_of_bonding": 3, "is_polar": false, "nearest_neighbours_Å": {"Be–Be": 2.3, "Ta–Be": 2.7}, "neighbours": {"Ta": "12 Be at 2.70 Å and 4 Ta at 2.82 Å", "Be": "6 Be at 2.30 Å and 6 Ta at 2.70 Å [icosahedron]"}, "lowest_mixture_of_other_formulas": [{"formula": "TaBe3", "space_group": "R-3m", "share_of_atoms": 0.762, "formation_energy_eV_per_atom": -0.264, "structure_is_from": "the Materials Project"}, {"formula": "Ta3Be2", "space_group": "P4/mbm", "share_of_atoms": 0.238, "formation_energy_eV_per_atom": -0.203, "structure_is_from": "the Materials Project"}], "energy_above_that_mixture_meV_per_atom": 31}, "measured": ["Measured: density 9.577 g/cm³ (X-ray density).", "Measured: density 8.95 g/cm³."], "notes_on_the_results": {"notes": ["Another structure of this formula, one from OQMD in space group P6/mmm, lies 11 meV per atom below the crystal. That structure has a formation energy of −0.229 eV per atom and 11.3 Å³ per atom, and is listed with 3 atoms in its primitive cell. On its own mesh of k-points, that structure's gap is zero in r²SCAN.", "The relaxed crystal is itself among the listed phases, one from the Materials Project, and the Materials Project or the COD lists a sample in its space group.", "No lower state came from starting with parallel or opposed spins."]}, "run_times": {"relaxation_and_ground_state": ["r²SCAN single point, 10 runs: from 3 s (6 atoms, 8×8×8 k-mesh, light settings) to 8 s (12 atoms, 256 k-points, spin-polarised, light settings) on 4 vCPUs, summing to 55 s.", "r²SCAN relaxation (6 atoms, 8×8×8 k-mesh, 5 steps): 5 s on 4 vCPUs (Intel Xeon 6975P-C).", "r²SCAN single point with band energies (6 atoms, 9×9×9 k-mesh, bands at 108 k-points): 7 s on 4 vCPUs (Intel Xeon Platinum 8488C).", "r²SCAN single point with density of states (6 atoms, 7×7×7 k-mesh, 14×14×14 k-mesh for the density of states): 3 s on 4 vCPUs (AMD EPYC 9R45).", "r²SCAN+SOC single point with density of states (6 atoms, 7×7×7 k-mesh, 14×14×14 k-mesh for the density of states): 7 s on 4 vCPUs (AMD EPYC 9R45).", "Together these used 5.1 vCPU-minutes."]}}